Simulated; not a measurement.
{"property": "the formation energy and dipole of a step, from a vicinal face", "crystal": "hcp Ti", "terrace": "(0001)", "step": "the open step along [1-100]", "vicinal_face": "(1 1 -2 11)", "PBEsol_sizes_ang": {"terraces' width": 7.97, "step's period": 5.02, "step's height": 2.3}, "series": ["The open step along [1-100] on Ti(0001), by the terraces' width", "The open step along [1-100] between (0001) terraces, on the (1 1 -2 11) faces of hcp crystals, by the crystal"], "method": "Plane-wave PAW DFT in VASP 6.6.1, in r²SCAN+rVV10, PBEsol, RPBE and LDA, with the dataset Ti_pv (made for PBE), a cutoff of 400 eV and 0.3 eV of first-order Methfessel–Paxton smearing, from which the energies are extrapolated to none. In rVV10, b is 11.95. PBEsol relaxed the atoms, keeping their symmetry, until no force passed 0.006 eV/Å, with rough real-space projectors and 9 k-points in the whole zone. Each method's energy is a single point on that structure, stretched to the method's own bulk lattice, on 52 k-points in PBEsol and as dense a mesh in the others. Each slab's energy includes a small correction for the truncation of its Ewald sum. The runs have no spin. There is no spin–orbit, zero-point or thermal term. No reconstruction was tried, though some real faces and edges have one.", "definitions": "A vicinal face is a regular staircase of terraces and steps, each one layer high. The step's energy is the face's energy less that of its terraces, for each period or length of step, so it includes the steps' interaction at this spacing. The terraces' part is read from a straight line through the energies of relaxed flat slabs of 3 to 11 layers, whose single points have 1444 k-points, at as many Ti atoms for the area projected on the terrace. That fit, and the mean that gives the terrace's work function, weight the thicker slabs more. The crystal's two sorts of layer take turns, so the values are means over the two steps of a cell. The dipole is the fall in the work function from the flat terrace's, times the face's area for each period of step and the vacuum's permittivity, and is positive with its positive end outward. Each slab was cut from the bulk crystal with a centre of inversion, so that its two faces are alike, and no atom is held. Lengths are in Å, and atoms are listed from the outermost in. Neighbours are those within 3.41 Å as cut. An atom's move and the mean change in its distances to them are from the slab as cut. Its d centre is the mean energy of its filled d states, relative to the Fermi level.", "known_errors": "This method missed our check against 13 measured step energies, some of which are free energies at high temperature. r²SCAN+rVV10's median error was 17% (PBEsol 11%, LDA 14%, RPBE 41%), within our mark of 20%, but only 61% of clearly different pairs came in the right order, where we asked for 80%. Its eight values on Cu, Ag, Pt and Pb were all within 20%, and two on TiN(100) within 31%. On Nb(110) it was five times the measured value, whose surface probably held oxygen. Its dipoles were 28% under the measured one on Cu(111), and 76% under on Pt(111). In PBEsol tests, steps' energies on Cu(111), Cu(100), Ru(0001), Mo(110) and Ir(111) stayed within ±1.5% in slabs 16 to 24 Å thick. Al's were up to 17% higher at 18 Å than at 24 Å with a denser k-mesh and wider smearing, and their dipoles were up to 3.5 times as large, or of the other sign. From 24 to 36 Å, four of Al's then stayed within ±3%, though their dipoles still moved by 10 to 28%. One on Ir(110) varied by ±9% from 18 to 30 Å, one on Pb(100) by ±10% from 18 to 24 Å, and one on Pb(111) by ±13% from 18 to 36 Å. On wide terraces of Cu and Ag, a k-mesh 1.7 times as dense each way moved them by 1 to 3%. Relaxing in each method moved those on Cu, Ru, Mo and TiN(100) by at most 0.5%. None of 13 steps found a lower structure when shaken in a cell twice as long.", "step_energy_meV_per_period": {"r²SCAN+rVV10": 457, "PBEsol": 490, "RPBE": 416, "LDA": 517}, "step_energy_meV_per_ang": {"r²SCAN+rVV10": 90.0, "PBEsol": 97.6, "RPBE": 81.0, "LDA": 104.2}, "changes_in_PBEsol's_energy_per_period_in_numerical_checks": {"a slab about 13 Å thick in place of 18": "-10 meV (2%)", "a k-mesh about 1.25 times as coarse each way": "+0 meV (0%)", "the two flat slabs of the nearest thicknesses in place of the line through all": "+0 meV (0%)"}, "trial_with_spin": "In r²SCAN+rVV10, on the relaxation's k-mesh and begun with 1 μB on each transition-metal atom, the thinner slab kept up to 1.04 μB on an atom, and changed in energy by -255 meV for each period of step, with its terrace and all that lies beneath.", "vicinal_face's_surface_energy_J_per_m2": {"r²SCAN+rVV10": 2.483, "PBEsol": 2.268, "RPBE": 1.925, "LDA": 2.356}, "vicinal_face's_work_function_eV": {"r²SCAN+rVV10": 3.91, "PBEsol": 3.85, "RPBE": 3.63, "LDA": 4.02}, "step_dipole_debye_per_period": {"PBEsol": 0.742, "RPBE": 0.745, "LDA": 0.701}, "change_in_PBEsol's_dipole_on_the_thinner_slab": "-0.007 debye (1%)", "in_PBEsol": {"missing_neighbours_per_period_beyond_the_terraces'": 4.0, "estimate_from_the_terrace's_energy_and_square_roots_of_neighbour_counts_meV_per_period": 1499, "fall_in_the_step's_energy_by_relaxation_meV_per_period": 105, "slab": {"face": "(1 1 -2 11)", "atoms": {"Ti": 86}, "thickness_in_the_terrace's_layers": 7.8, "cell_ang": [[5.022, 0.0, 0.0], [2.511, 16.596, 0.0], [0.0, 0.0, 29.0]], "upper_face's_atoms_that_lack_neighbours": ["Ti at 2.95 9.00 22.81; 6 neighbours; moved by +0.02 +0.13 -0.21; bonds -3.4%; d centre -0.90 eV", "Ti at 7.09 16.57 22.63; 6 neighbours; moved by -0.02 +0.11 -0.19; bonds -3.2%; d centre -0.90 eV", "Ti at 5.45 7.62 22.42; 8 neighbours; moved by +0.01 +0.15 -0.20; bonds -2.0%; d centre -1.06 eV", "Ti at 4.57 15.16 22.21; 8 neighbours; moved by -0.03 +0.09 -0.21; bonds -2.0%; d centre -1.05 eV", "Ti at 2.96 6.26 22.13; 9 neighbours; moved by +0.03 +0.18 -0.09; bonds -0.7%; d centre -1.12 eV", "Ti at 2.07 13.82 21.98; 9 neighbours; moved by -0.02 +0.14 -0.04; bonds -0.5%; d centre -1.10 eV", "Ti at 5.43 4.73 21.80; 9 neighbours; moved by -0.01 +0.05 -0.02; bonds +0.0%; d centre -1.09 eV", "Ti at 4.59 12.28 21.66; 9 neighbours; moved by -0.02 -0.01 +0.04; bonds +0.3%; d centre -1.08 eV", "Ti at 2.96 3.25 21.47; 9 neighbours; moved by +0.03 -0.04 +0.05; bonds +0.5%; d centre -1.07 eV", "Ti at 2.11 10.86 21.06; 10 neighbours; moved by +0.01 -0.03 -0.16; bonds -1.2%; d centre -1.15 eV", "Ti at 0.40 1.85 20.88; 10 neighbours; moved by -0.01 -0.05 -0.14; bonds -1.5%; d centre -1.16 eV", "Ti at 4.53 9.52 20.76; 11 neighbours; moved by -0.08 +0.03 -0.05; bonds -1.4%; d centre -1.25 eV", "Ti at 2.99 0.51 20.60; 11 neighbours; moved by +0.06 +0.01 -0.02; bonds -1.3%; d centre -1.25 eV"]}}, "terrace's_surface_energy_J_per_m2": {"r²SCAN+rVV10": 2.404, "PBEsol": 2.164, "RPBE": 1.844, "LDA": 2.24}, "terrace's_work_function_eV": {"PBEsol": 4.52, "RPBE": 4.27, "LDA": 4.66}, "bulk_lattices_ang": {"r²SCAN+rVV10": {"a": 2.929, "c": 4.629}, "PBEsol": {"a": 2.9, "c": 4.59}, "RPBE": {"a": 2.965, "c": 4.694}, "LDA": {"a": 2.864, "c": 4.539}}, "doubts": ["Some of these results are doubtful; see the notes after them."], "notes_on_the_results": {"doubts": ["In r²SCAN+rVV10, spin lowers the thinner slab by 255 meV for each period of step, so that method's values, which are without spin, aren't of its lowest state. The other methods weren't tried with spin."]}, "run_times": ["r²SCAN+rVV10 fit of a bulk lattice, in VASP (2 atoms): 1,013 s on 16 vCPUs (AMD EPYC).", "PBEsol fit of a bulk lattice, in VASP (2 atoms): 333 s on 16 vCPUs (AMD EPYC).", "RPBE fit of a bulk lattice, in VASP (2 atoms): 161 s on 16 vCPUs (AMD EPYC).", "LDA fit of a bulk lattice, in VASP (2 atoms): 251 s on 16 vCPUs (AMD EPYC).", "PBEsol relaxation of a slab, in VASP, 2 runs (62 to 86 atoms): 3,272 to 5,859 s each on 32 vCPUs (AMD EPYC).", "r²SCAN+rVV10 single point of a slab, in VASP, 3 runs (62 to 86 atoms): 805 to 17,495 s each on 32 vCPUs (AMD EPYC).", "PBEsol relaxation of a slab, in VASP, 9 runs (3 to 11 atoms): 34 to 624 s each on 16 vCPUs (AMD EPYC, Intel Xeon).", "r²SCAN+rVV10 single point of a slab, in VASP, 9 runs (3 to 11 atoms): 139 to 1,280 s each on 16 vCPUs (AMD EPYC, Intel Xeon).", "PBEsol single point of a slab, in VASP, 3 runs (62 to 86 atoms): 7,064 to 9,983 s each on 32 vCPUs (AMD EPYC).", "PBEsol single point of a slab, in VASP, 9 runs (3 to 11 atoms): 32 to 326 s each on 16 vCPUs (AMD EPYC).", "RPBE single point of a slab, in VASP (86 atoms): 10,275 s on 32 vCPUs (AMD EPYC).", "RPBE single point of a slab, in VASP, 9 runs (3 to 11 atoms): 46 to 344 s each on 16 vCPUs (AMD EPYC, Intel Xeon).", "LDA single point of a slab, in VASP (86 atoms): 11,644 s on 32 vCPUs (AMD EPYC).", "LDA single point of a slab, in VASP, 9 runs (3 to 11 atoms): 37 to 457 s each on 16 vCPUs (AMD EPYC)."]}